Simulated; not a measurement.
{"series": "Core levels of Si(111)", "what_changes": "how the surface is ended", "about": "These values are gathered from the members' own records, and the series may have further members that aren't given here. A pair of members is compared in the methods that have both. The methods disagree on it if two put it in opposite orders, each by more than any stated margin, and it's otherwise too close to tell if one is within that margin. Signs are counted likewise. A percentage is null where the mean size is within the margin. Agreement between methods doesn't show that they're right.", "quantities": [{"quantity": "shift from the substrate's own line, of a top atom of the substrate's cation, metal or semiconductor, in eV", "methods_and_checks": ["Plane-wave PAW DFT in VASP 6.6.1, as the difference of total energies with and without a core hole, corrected on a surface for the hole's periodic images. Each functional takes the same structure, which r²SCAN+rVV10 in our DFT code relaxed, mostly from a learned potential's proposal. Each element's binding energies are tied to one measured line, so the functionals' agreement on their size shows little, and it's their changes between members that test them. The runs have a frozen core, and on our test molecules r²SCAN's 2p shifts of Al, Si, P and S were on average 6 to 7% larger than all-electron PySCF's, by up to 0.6 eV, and some metals' were off by as large a share or more. A small shift whose initial- and final-state parts nearly cancel can be off by a larger one. A member with unlike atoms of an element gives the sort that its note names. Unless the quantity names an element, that atom can be of another element from one member to the next, as the one that binds comes first. Outside metals each face has its own zero, its vacuum level, so a change of binding energy between faces includes that of their potentials, and spectra wouldn't show it as it stands. Members can differ in their site and coverage, and their own records have the known errors."], "members": [{"member": "bare Si(111), with adatoms and rest atoms (2×2)", "note": "2p3/2 of Si bonded to 4 Si; only the highest 3 of the 21 such atoms", "r²SCAN": 0.51, "HSE06": 0.6, "PBEsol": 0.46}, {"member": "Si(111), with one CH₃ on each top Si atom", "note": "2p3/2 of Si bonded to C and 3 Si", "r²SCAN": 0.28, "HSE06": 0.26, "PBEsol": 0.24}, {"member": "Si(111), with one Cl on each top Si atom", "note": "2p3/2 of Si bonded to Cl and 3 Si", "r²SCAN": 0.79, "HSE06": 0.78, "PBEsol": 0.71}, {"member": "Si(111), with one F on each top Si atom", "note": "2p3/2 of Si bonded to F and 3 Si", "r²SCAN": 0.95, "HSE06": 0.94, "PBEsol": 0.84}, {"member": "Si(111), with one H on each top Si atom", "note": "2p3/2 of Si bonded to H and 3 Si", "r²SCAN": 0.19, "HSE06": 0.18, "PBEsol": 0.15}, {"member": "Si(111), with one OH on each top Si atom", "note": "2p3/2 of Si bonded to O and 3 Si", "r²SCAN": 0.78, "HSE06": 0.76, "PBEsol": 0.68}], "agreement": {"margin": 0.1, "all methods": {"on_each_member's_sign": {"agree": 6, "disagree": 0}, "on_each_pair's_order": {"agree": 13, "disagree": 0, "too_close_to_tell": 2}}, "HSE06 against r²SCAN": {"on_each_member's_sign": {"agree": 6, "disagree": 0}, "on_each_pair's_order": {"agree": 13, "disagree": 0, "too_close_to_tell": 2}, "mean_difference": 0.00333, "mean_absolute_difference_as_percent_of_the_mean_size": 4.6, "mean_absolute_difference_in_changes_between_members_as_percent_of_their_mean_size": 10.4}, "PBEsol against r²SCAN": {"on_each_member's_sign": {"agree": 6, "disagree": 0}, "on_each_pair's_order": {"agree": 13, "disagree": 0, "too_close_to_tell": 2}, "mean_difference": -0.07, "mean_absolute_difference_as_percent_of_the_mean_size": 12.0, "mean_absolute_difference_in_changes_between_members_as_percent_of_their_mean_size": 10.0}}}]}